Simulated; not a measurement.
{"formula": "HgB4O7", "space_group": "Pmn2_1", "property": "refractive index and optical absorption", "method": {"name": "r²SCAN by independent particles, moved to HSE06's gap, without excitons, local fields, phonons or spin–orbit coupling", "program": "dft", "known_error": "In our tests on 54 crystals with direct gaps over 1.2 eV, it missed the refractive index measured below the gap by 3% on average, while Abbe numbers were about a quarter too high, and absorption near the edge was often only half the measured."}, "notes": ["If p, d or f levels of Hg form a band edge, spin–orbit coupling mixes them, which can brighten a weak or forbidden transition, though not one that parity forbids, and can shrink the spread between polarisations.", "The onsets share the error of HSE06's gap. In our tests on 150 semiconductors to which it gave 1 to 4 eV, HSE06 missed the measured gap by 0.3 eV on average, and was up to about 1 eV too narrow in ionic ones.", "The remaining notes are on the crystal's structure and ground state.", "The measured crystal that matches it was made under high pressure, and may be only metastable at normal pressure.", "A real form can lie above another if it is made at high pressure or temperature. DFT can also misrank two forms, as r²SCAN puts rutile above anatase, and hcp Co above bcc.", "The gap in r²SCAN is typically 20 to 30% too narrow, by our tests."], "values": {"refractive_index_at_long_wavelengths": 1.91, "electronic_permittivity": 3.66, "refractive_index_at_589_nm": 1.96, "refractive_index_at_589_nm_by_polarisation": {"along a": 1.95, "along b": 1.97, "along c": 1.96}, "birefringence_at_long_wavelengths": 0.017, "birefringence_at_589_nm": 0.022, "abbe_number": 26, "onset_of_direct_absorption_at_1_per_μm_eV": 3.94, "onset_above_band_gap_eV": 0.39, "onset_of_direct_absorption_at_10_per_μm_eV": 4.14, "direct_absorption_at_589_nm_per_μm": 0, "efficiency_of_an_ideal_solar_cell_0.5_μm_thick_by_direct_absorption_percent": 0.1}, "structure": {"cell": {"a": 10.678, "b": 4.39, "c": 4.193}, "sites": [["Hg", "2a", 0, 0.1805, 0], ["B", "4b", 0.1204, 0.6734, 0.4933], ["B", "4b", 0.249, 0.8258, 0.9717], ["O", "2a", 0, 0.7742, 0.3846], ["O", "4b", 0.1343, 0.7287, 0.8321], ["O", "4b", 0.1398, 0.3535, 0.4192], ["O", "4b", 0.2227, 0.8646, 0.3283]], "relaxed_in": "r²SCAN", "starting_structure": "a measured one from the Crystallography Open Database"}, "ground_state": {"method": "r²SCAN", "program": "dft", "energy_above_hull_meV_per_atom": 34, "magnetic_order": "none"}, "notes_on_the_results": {"notes": ["Every transition is moved up by 1.13 eV, which makes the least direct gap 3.71 eV, as in HSE06. The band gap in HSE06 is 3.55 eV, and without phonons nothing is absorbed between the two.", "The transition across r²SCAN's least direct gap, at Γ, is forbidden or nearly so: its Kane energy 2|p|²/m is under 0.01 eV. The first transition at that point whose mean Kane energy is 1 eV or more lies 0.82 eV higher.", "Some polarisation reaches 1 per μm at 3.90 eV, and at 4.06 eV all of them do, a spread of 0.16 eV. By axis, it is first reached at 3.93 eV along a, 4.06 eV along b and 3.90 eV along c.", "Up to 11 eV, the mean ε₂, smoothed, has peaks of 3.0 at 5.3 eV, 1.6 at 6.8 eV and 0.58 at 8.8 eV.", "The remaining notes are on the crystal's structure and ground state.", "The crystal lies 34 meV per atom above another structure of this formula, one from the Materials Project in space group Pbca."]}, "run_times": {"this_property": ["HSE06 single point with band energies (24 atoms, 64 k-points, bands at 2 k-points): 55 s on 16 vCPUs (AMD EPYC).", "r²SCAN single point with independent-particle optics, 2 runs (24 atoms, 80 k-points): 22 s (1 k-point for the optics, 33 empty bands) and 7.4 min (53 empty bands) on 4 vCPUs (AMD EPYC).", "Together these used 46 vCPU-minutes."]}}